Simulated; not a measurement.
{"formula": "Sr2PtCmO6", "space_group": "P2_1/c", "property": "relaxed structure and formation energy", "method": {"name": "r²SCAN", "program": "dft", "known_error": "On compounds of Pa to Cm in our tests, with or without rVV10, it missed over 50 measured formation enthalpies by 0.07 to 0.08 eV per atom and 147 volumes by 2.2% on average."}, "notes": ["DFT took every step of the relaxation. No distortion of lower symmetry was looked for, except any that an order of spins or orbitals brings, so the crystal may be unstable against one.", "The values with spin–orbit coupling rest on a further run, with no atom moved and the spins started along c. All the others leave it out. With Pa to Cm we haven't tested the coupling's effect on the formation energy against measurement, and it can differ much between functionals and between programs.", "The hull is built from a list of measured and predicted phases of these elements, in the same method. Most of those were relaxed by a learned potential and then loosely by DFT, which in a few left the potential's cell as it was.", "In our tests the cohesive energies of 22 transition metals missed by 0.4 eV per atom on average, and a compound carries its elements' errors in proportion.", "In our tests the cohesive energies of Th to Cm missed by up to 1 eV per atom.", "The density takes Cm's mass number as 247.", "The states at the Fermi level are averaged over about 0.1 eV.", "A label such as O1 counts that element's sites, in the structure's order.", "Our list of phases has no other structure of this formula, so none was compared.", "Nearly all the compounds of Cm from which the hull is built are copies of like elements' compounds, so a missing competing phase is likelier than usual.", "Curium has no stable isotope, so this crystal is radioactive.", "Without a U, r²SCAN can turn an insulating oxide or halide with moments into a metal.", "r²SCAN can choose the wrong magnetic order in a metal."], "structure": {"cell": {"a": 5.832, "b": 5.876, "c": 10.044, "beta": 124.94}, "sites": [["Sr", "4e", 0.2384, 0.0395, 0.7485], ["Pt", "2a", 0, 0, 0], ["Cm", "2d", 0.5, 0, 0.5], ["O", "4e", 0.152, 0.2261, 0.457], ["O", "4e", 0.23, 0.6993, 0.4567], ["O", "4e", 0.3162, 0.0206, 0.2348]], "relaxed_in": "r²SCAN", "before_relaxation": {"source": "a guess, made by putting other elements into another crystal's structure, with its cell estimated from like compounds, by learned potentials and a fit to DFT's volumes", "space_group": "P2_1/c", "cell": {"a": 5.832, "b": 5.889, "c": 10.076, "beta": 124.89}, "sites": [["Sr", "4e", 0.2401, 0.0352, 0.7489], ["Pt", "2a", 0, 0, 0], ["Cm", "2d", 0.5, 0, 0.5], ["O", "4e", 0.1607, 0.2254, 0.4602], ["O", "4e", 0.2344, 0.7034, 0.4607], ["O", "4e", 0.3123, 0.0178, 0.2377]]}}, "values": {"formation_energy_eV_per_atom": -2.398, "energy_above_hull_meV_per_atom": 0, "cohesive_energy_eV_per_atom": 5.41, "band_gap_eV": 0.0, "states_at_fermi_level_per_eV_per_atom": 0.69, "unenhanced_sommerfeld_coefficient_mJ_per_K2_per_mol_of_atoms": 1.63, "density_g_per_cm3": 8.4, "volume_Å3_per_atom": 14.11, "magnetic_order": "ferromagnetic", "kind_of_order_is_decided_in_this_method": true, "net_moment_μB_per_formula_unit": 6.0, "formation_energy_with_spin_orbit_eV_per_atom": -2.426, "band_gap_with_spin_orbit_eV": 0.0, "states_at_fermi_level_with_spin_orbit_per_eV_per_atom": 0.72, "dimensions_of_bonding": 3, "is_polar": false, "nearest_neighbours_Å": {"Pt–O": 2.0, "Cm–O": 2.23, "Sr–O": 2.53}, "neighbours": {"Sr": "8 O at 2.53 to 2.96 Å [2 more O at 3.34 to 3.35 Å]", "Pt": "6 O (4 at 2.00 and 2 at 2.01 Å) [PtO₆ octahedron]", "Cm": "6 O (2 at 2.23, 2 at 2.24 and 2 at 2.25 Å) [CmO₆ octahedron]", "O1": "1 Pt at 2.00 Å, 1 Cm at 2.25 Å and 3 Sr (1 at 2.55, 1 at 2.78 and 1 at 2.89 Å)", "O2": "1 Pt at 2.01 Å, 1 Cm at 2.24 Å and 3 Sr (1 at 2.54, 1 at 2.76 and 1 at 2.96 Å)", "O3": "1 Pt at 2.00 Å, 1 Cm at 2.23 Å and 2 Sr at 2.53 and 2.64 Å"}, "shortest_distances_of_other_pairs_Å": {"Sr–Pt": 3.39, "Sr–Cm": 3.41}, "lowest_mixture_of_other_formulas": [{"formula": "Sr4PtO6", "space_group": "R-3c", "share_of_atoms": 0.367, "formation_energy_eV_per_atom": -2.488, "structure_is_from": "the Materials Project"}, {"formula": "SrPtO3", "space_group": "Cmcm", "share_of_atoms": 0.333, "formation_energy_eV_per_atom": -1.721, "structure_is_by_analogy": true}, {"formula": "CmO2", "space_group": "Fm-3m", "share_of_atoms": 0.3, "formation_energy_eV_per_atom": -3.026}], "energy_above_that_mixture_meV_per_atom": -4}, "notes_on_the_results": {"notes": ["Through its 8 O, Sr shares faces with 1 Pt and 1 Cm, edges with 4 Sr, 2 Pt and 2 Cm, and corners with 6 Sr, 1 Pt and 1 Cm. Through its 6 O, Pt shares faces with 2 Sr, edges with 4 Sr, and corners with 2 Sr and 6 Cm. Through its 6 O, Cm shares faces with 2 Sr, edges with 4 Sr, and corners with 2 Sr and 6 Pt.", "The formation energy is relative to fcc Sr (ferromagnetic in r²SCAN, unlike the real metal; the moments lower that metal by about 8 meV per Sr atom), fcc Pt, antiferromagnetic distorted double hcp Cm and O₂ molecules.", "The relaxed crystal is itself among the listed phases, one built by analogy with a form of Sr₂CePtO₆."]}, "run_times": {"relaxation_and_ground_state": ["r²SCAN single point (20 atoms, 36 k-points, spin-polarised): 78 s on 4 vCPUs (Intel Xeon).", "r²SCAN single point, 16 runs (spin-polarised): from 16 s (20 atoms, 96 k-points, light settings) to 7.0 min (40 atoms, 192 k-points) on 16 vCPUs, summing to 28 min.", "r²SCAN relaxation, 3 runs (spin-polarised): from 3.8 min (20 atoms, 150 k-points, 8 steps) to 15 min (40 atoms, 80 k-points, 10 steps) on 16 vCPUs, summing to 32 min.", "r²SCAN single point with band energies, 2 runs (20 atoms, 384 k-points, spin-polarised): 84 s (bands at 10 k-points) and 2.1 min (bands at 241 k-points) on 16 vCPUs (AMD EPYC).", "r²SCAN single point with density of states (20 atoms, 64 k-points, 512-point k-mesh for the density of states, spin-polarised): 50 s on 16 vCPUs (AMD EPYC).", "r²SCAN+SOC single point with density of states (20 atoms, 64 k-points, 512-point k-mesh for the density of states): 6.6 min on 16 vCPUs (AMD EPYC).", "Together these used 19 vCPU-hours."]}}